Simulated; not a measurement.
{"formula": "K2Fe(SO4)2·6H2O", "space_group": "P2_1/c", "property": "refractive index and optical absorption", "method": {"name": "r²SCAN+U by independent particles, moved to HSE06's gap, without excitons, local fields, phonons or spin–orbit coupling", "program": "dft", "known_error": "We have no test on magnets, and in our tests on 54 other crystals with direct gaps over 1.2 eV, it missed the refractive index measured below the gap by 3% on average."}, "notes": ["In a magnet one shift for all transitions is crude, and those within an ion's own shell, which colour many such crystals, are missing.", "The onsets share the error of HSE06's gap. In our tests on 44 magnetic insulators of 3d metals, HSE06 missed the measured gap, mostly an edge of absorption, by 0.7 eV on average, and was usually too wide.", "The remaining notes are on the crystal's structure and ground state.", "In our tests on oxides, the gap in r²SCAN with a U missed measured ones by 0.5 eV on average, and was about as often too wide as too narrow.", "r²SCAN+U can choose the wrong magnetic order, or give one to a crystal that really has none."], "caution": "The crystal's structure or ground state is in some doubt; see the notes after the results.", "values": {"refractive_index_at_long_wavelengths": 1.52, "electronic_permittivity": 2.31, "refractive_index_at_589_nm": 1.53, "refractive_index_at_589_nm_by_polarisation": {"perpendicular to the bc plane": 1.52, "along b": 1.53, "along c": 1.54}, "birefringence_at_long_wavelengths": 0.014, "birefringence_at_589_nm": 0.014, "abbe_number": 74, "onset_of_direct_absorption_at_1_per_μm_eV": 6.5, "onset_above_band_gap_eV": 2.18, "onset_of_direct_absorption_at_10_per_μm_eV": 8.16, "direct_absorption_at_589_nm_per_μm": 0, "efficiency_of_an_ideal_solar_cell_0.5_μm_thick_by_direct_absorption_percent": 0.0}, "measured": ["Measured: refractive index 1.476 (at 589 nm).", "Measured: size of the birefringence 0.021 (monoclinic Tutton's salt, single crystal, at 589 nm)."], "structure": {"cell": {"a": 6.19, "b": 12.146, "c": 8.995, "beta": 103.9}, "sites": [["K", "4e", 0.3427, 0.1579, 0.634], ["Fe", "2a", 0, 0, 0], ["H", "4e", -0.0054, 0.194, 0.8528], ["H", "4e", 0.0779, 0.6035, 0.774], ["H", "4e", 0.099, 0.1245, 0.2579], ["H", "4e", 0.3263, 0.0894, 0.2234], ["H", "4e", 0.3325, 0.6472, 0.5267], ["H", "4e", 0.3375, 0.5629, 0.3939], ["S", "4e", 0.2767, 0.6331, 0.0868], ["O", "4e", 0.0283, 0.119, 0.8246], ["O", "4e", 0.0531, 0.6691, 0.1018], ["O", "4e", 0.1761, 0.1162, 0.1755], ["O", "4e", 0.2582, 0.5736, 0.9413], ["O", "4e", 0.2986, 0.5704, 0.4932], ["O", "4e", 0.38, 0.5587, 0.2157], ["O", "4e", 0.4238, 0.7306, 0.093]], "relaxed_in": "r²SCAN+U (U = 2.5 eV on Fe)", "starting_structure": "a measured one from the Crystallography Open Database"}, "ground_state": {"method": "r²SCAN+U", "program": "dft", "energy_above_hull_meV_per_atom": 0, "magnetic_order": "ferromagnetic", "kind_of_order_is_decided_in_this_method": false}, "notes_on_the_results": {"notes": ["Every transition is moved up by 0.63 eV, which makes the least direct gap 4.34 eV, as in HSE06. That is also its band gap, to within 0.02 eV.", "The transition across r²SCAN+U's least direct gap, at Γ, is forbidden or nearly so: its Kane energy 2|p|²/m is under 0.01 eV. No transition at that point up to 3.0 eV higher has a mean Kane energy of 1 eV.", "Direct absorption that is under 1 per μm, but can still matter in a thick piece, begins at the least direct gap of 4.34 eV.", "The polarisations' onsets lie close together: their spread, from where one reaches 1 per μm to where all do, is 0.05 eV.", "The remaining notes are on the crystal's structure and ground state.", "The magnetic order is undecided, since the lowest states are too close to rank with confidence."]}, "run_times": {"this_property": ["HSE06 single point with band energies (62 atoms, 12 k-points, bands at 8 k-points, spin-polarised): 3.5 min on 32 vCPUs (AMD EPYC).", "r²SCAN+U single point with independent-particle optics, 2 runs (62 atoms, 63 k-points, spin-polarised): 3.2 min (1 k-point for the optics, 106 empty bands) and 24 min (165 empty bands) on 16 vCPUs (AMD EPYC).", "Together these used 9.2 vCPU-hours."]}}